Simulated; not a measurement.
{"formula": "RbBrF2", "space_group": "P6_3/mmc", "property": "spin–orbit splittings at the band edges", "method": {"name": "r²SCAN with spin–orbit coupling", "program": "dft", "known_error": "In our tests on 11 semiconductors with no atom heavier than tellurium, r²SCAN's split-off energies were typically 5% under the measured ones (in Carrier and Wei, arXiv:cond-mat/0403409), while its gaps are usually too narrow, and its spin splittings have had only one test against measurement (Sakano et al., arXiv:1205.3005)."}, "notes": ["The bands, and so the gap, were made self-consistent with spin–orbit coupling, with no atom moved.", "The crystal has an inversion, which with time reversal keeps every level twofold, so no band's spins are split.", "The remaining notes are on the crystal's structure and ground state.", "The gap of a halide in r²SCAN is typically 25 to 35% too narrow, by our tests."], "values": {"r²SCAN_gap_without_the_coupling_eV": 3.41, "r²SCAN_gap_with_the_coupling_eV": 3.27, "valence_top_at": "Γ", "conduction_bottom_at": "Γ", "valence_spin_splitting_meV": 0, "valence_spin_splitting_coefficient_α_eV_Å": 0, "conduction_spin_splitting_meV": 0, "conduction_spin_splitting_coefficient_α_eV_Å": 0}, "structure": {"cell": {"a": 4.61, "c": 11.743}, "sites": [["Rb", "2a", 0, 0, 0], ["Br", "2c", "1/3", "2/3", 0.25], ["F", "4f", "1/3", "2/3", 0.0817]], "relaxed_in": "r²SCAN", "starting_structure": "a calculated one from the Alexandria database"}, "ground_state": {"method": "r²SCAN", "program": "dft", "energy_above_hull_meV_per_atom": 0, "magnetic_order": "none"}, "notes_on_the_results": {"notes": ["Without the coupling, neither edge is a threefold level that lies clear of the other bands, so no split-off energy is given."]}, "run_times": {"this_property": ["r²SCAN+SOC single point with band energies (8 atoms, 50 k-points, with a search for the band edges over many further k-points): 4 s on 16 vCPUs (AMD EPYC)."]}}